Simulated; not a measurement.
{"formula": "MgNi5Zn4", "space_group": "P4/mmm", "property": "electric field gradients and quadrupole couplings", "method": {"name": "r²SCAN", "program": "our DFT code", "known_error": "In our tests on 74 crystals, 83 quadrupole couplings of various elements lay typically 10% from the measured ones, and within 25% four times in five, though small ones can be far off."}, "notes": ["The gradients are for atoms at rest. Vzz is the tensor's principal value of largest size. A coupling is the size of eQVzz/h, for the isotope's tabulated quadrupole moment Q (Stone, IAEA, INDC(NDS)-0833, 2021). A site's number counts its element's sites in the structure's order."], "caution": "Some of these results are doubtful; see the notes after them.", "values": {"sites": {"Mg": {"Vzz_1e21_V_per_m2": -0.62, "asymmetry": 0.0, "isotope": "25Mg", "quadrupole_coupling_size_MHz": 3.0, "highest_NQR_line_MHz": 0.901}, "Ni1": {"Vzz_1e21_V_per_m2": 0.39, "asymmetry": 0.0, "isotope": "61Ni", "quadrupole_coupling_size_MHz": 1.54, "highest_NQR_line_MHz": 0.772}, "Ni2": {"Vzz_1e21_V_per_m2": 1.61, "asymmetry": 0.0, "isotope": "61Ni", "quadrupole_coupling_size_MHz": 6.29, "highest_NQR_line_MHz": 3.15}, "Ni3": {"Vzz_1e21_V_per_m2": 0.4, "asymmetry": 0.0, "isotope": "61Ni", "quadrupole_coupling_size_MHz": 1.58, "highest_NQR_line_MHz": 0.792}, "Zn1": {"Vzz_1e21_V_per_m2": -1.2, "asymmetry": 0.0, "Vzz_axis": "along c", "isotope": "67Zn", "quadrupole_coupling_size_MHz": 3.53, "highest_NQR_line_MHz": 1.06}, "Zn2": {"Vzz_1e21_V_per_m2": -0.73, "asymmetry": 0.0, "Vzz_axis": "along c", "isotope": "67Zn", "quadrupole_coupling_size_MHz": 2.16, "highest_NQR_line_MHz": 0.647}}}, "structure": {"cell": {"a": 2.759, "c": 15.721}, "sites": [["Mg", "1a", 0, 0, 0], ["Ni", "1d", 0.5, 0.5, 0.5], ["Ni", "2h", 0.5, 0.5, 0.1136], ["Ni", "2h", 0.5, 0.5, 0.306], ["Zn", "2g", 0, 0, 0.2083], ["Zn", "2g", 0, 0, 0.4029]], "relaxed_in": "r²SCAN", "starting_structure": "a calculated one from the Alexandria database"}, "ground_state": {"method": "r²SCAN", "program": "our DFT code", "energy_above_hull_meV_per_atom": 24, "magnetic_order": "none"}, "notes_on_the_results": {"notes": ["The gradient at Ni1, Ni2 and Ni3 is less sure than the known error says. In our repeats of gradients over 0.3 × 10²¹ V/m² that passed our other checks, our DFT code's and VASP's sizes differed by over a quarter at 17 of 48 sites of Ni and 12 of 44 of Ir, against 4% of all others.", "At Mg, Ni1, Ni2 and Ni3, a coarser mesh of k-points may change the gradient by up to a quarter, or by 0.04 × 10²¹ V/m² where it is small."]}, "run_times": {"this_property": ["Our DFT code, r²SCAN single point with electric field gradients (10 atoms, 3,528 k-points): 24 s on 16 vCPUs (AMD EPYC).", "Our DFT code, r²SCAN single point with electric field gradients (10 atoms, 1,536 k-points): 48 s on 4 vCPUs (AMD EPYC).", "Together these used 9.6 vCPU-minutes."]}}